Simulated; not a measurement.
{"subject": "Segregation of Ti in place of Co to the coincidence interface of Si-terminated CoSi2(111) with Ta-terminated WC-type TaN(0001)", "series": ["Guests in place of Co at the coincidence interface of Si-terminated CoSi2(111) with Ta-terminated WC-type TaN(0001), in which the guest changes", "Ti in place of Co at the interfaces of CoSi2 (fluorite), in which the other material or the faces that meet changes"], "method": "Plane-wave PAW r²SCAN, at a cutoff of 510 eV, with no spin–orbit coupling, zero-point energy or entropy. The periodic cell has 189 sites and one guest for every 0.86 nm² of the interface, 9.9 Å from its images. Its size is fixed, and its second interface, whose atoms are held, is 15.5 Å away across the CoSi2. The learned potential PET-MAD proposed forms at the interface from 50 starts. r²SCAN relaxed 6 of those forms, mostly the likeliest to be lowest. The perfect crystal, in a cell of 96 sites, was searched likewise. Throughout, the perfect crystal included, the guest replaces one Co atom. It may prefer another sort of site, which isn't compared here. A guest beside a vacancy wasn't tried, and a large one may lie lower there. Nor was it tried on the sites of the TaN or inside that, where it may lie lower. Relaxations ran to 0.015 eV/Å, looser than the program's default, on 4 k-points with a Gaussian smearing of 0.25 eV. Each energy is a single point on 24 k-points, at a smearing of 0.15 eV, with a search for lower electronic states, extrapolated to no smearing. In those the program solves a few k-points and interpolates to the rest, which isn't its default, and the search's trials take a coarser mesh. The other cells' meshes are about as dense. The other methods are such single points on r²SCAN's lowest structures, scaled to their own volume of CoSi2: PBEsol (480 eV, lengths × 0.9993) and RPBE (480 eV, lengths × 1.0144). Neighbours are an element's atoms up to 1.25 times as far as its nearest. A Bader charge is left out where the program warned that the basins are ill-defined. A segregation energy is a form's energy less that of the guest's lowest form in the perfect crystal, so a negative one means that the interface binds it. The perfect crystal's lowest form was also relaxed in r²SCAN in a cell of 324 sites. That changes its lowest energy by -0.12 eV in r²SCAN, and the segregation energies count from there. PBEsol and RPBE take r²SCAN's change. Whether the guest would dissolve or precipitate isn't tested.", "known_errors": "In our tests on 6 cases at interfaces, twice the area moved the lowest segregation energy by 0.04 eV on average (8% of the mean size, and at most 0.11 eV), and the change in the work of separation by 0.07 eV on average (8% of the mean size, and at most 0.18 eV). Harder searches on other potentials found a form over 0.05 eV lower, in the bulk or at the interface, in none of 20 random cases, and on the faces in 4 of 20. None of those tests had a compound wire or SiO2. ", "lab_check": "Too few measurements could be compared to pass or fail our segregation energies at interfaces. Against the only one, a loosely measured enthalpy at Al's interface with Al₂O₃, r²SCAN bound the guest too weakly, by 57% of the measured size.", "clean_interface": {"method": "r²SCAN", "surface_cells_of_wire_and_partner": [7, 12], "angle_between_their_shortest_lattice_vectors_deg": 10.9, "wire_strain_percent": 0, "partner_principal_strains_percent": [-2.2, -2.2], "wire_thickness_A": 15.5, "partner_thickness_A": 11.0, "wire_atoms_in_a_full_layer": 21, "wire_atoms_added_at_the_interface": 0, "wires_outer_layers": [{"atoms": 21, "spacing_from_the_partners_first_layer_A": 2.78}], "pairs_across_the_interface": {"Co-N": {"shortest_A": 3.96}, "Co-Ta": {"shortest_A": 2.75, "within_3.55_A": {"pairs_per_nm2": 21.0, "mean_A": 3.06}}, "Si-N": {"shortest_A": 3.57}, "Si-Ta": {"shortest_A": 2.42, "within_3.37_A": {"pairs_per_nm2": 25.7, "mean_A": 2.79}}}, "a_layer_of_the_wire": "It has 3 planes, over which its values are means. The outermost plane is 2.15 Å from the partner's first layer.", "work_of_separation_J_m2": 3.88, "work_of_parting_one_layer_within_the_wire_J_m2": 2.96, "found_by": "learned potentials' searches over translations and the number of the wire's formula units, with the lowest forms relaxed in r²SCAN. The orientation and termination were chosen, and the interface was kept sharp."}, "in_the_perfect_crystal": [{"form": "off its site, with one Co site left empty 2.7 Å away", "r²SCAN": {"site_without_the_guest": {"neighbours": "8 Si at a mean 2.30 Å", "Voronoi_volume_A3": 10.6}, "guest_off_that_site_A": 2.69, "guest_to_neighbours_A": {"Si": [2.46, 2.46, 2.46, 2.46, 2.47, 2.47, 2.47, 2.47], "Co": [2.58, 2.6, 2.61, 2.61, 2.61]}, "guest_Voronoi_volume_A3": 11.0, "largest_move_of_the_host_A": 0.18, "guest_Bader_charge_e": 1.24, "guest_Hirshfeld_moment_muB": 0.0}, "PBEsol": {"guest_Hirshfeld_moment_muB": 0.0}, "RPBE": {"guest_Hirshfeld_moment_muB": 0.0}}], "at_the_interface": [{"form": "in place of Co, 1.5 Å from the plane", "such_places_per_nm2": 1.17, "r²SCAN": {"site_without_the_guest": {"neighbours": "7 Si at a mean 2.36 Å and 3 Ta at a mean 3.12 Å", "Voronoi_volume_A3": 12.4}, "guest_off_that_site_A": 0.58, "guest_to_neighbours_A": {"Si": [2.54, 2.54, 2.56, 2.56, 2.64, 2.86, 2.98], "Ta": [2.81, 2.84, 3.12], "Co": [3.32, 3.36, 3.65, 3.74]}, "guest_Voronoi_volume_A3": 15.9, "largest_move_of_the_host_A": 0.88, "guest_Bader_charge_e": 1.25, "guest_Hirshfeld_moment_muB": 0.0, "segregation_energy_eV": -0.71}, "PBEsol": {"guest_Hirshfeld_moment_muB": 0.0}, "RPBE": {"guest_Hirshfeld_moment_muB": 0.0}}, {"form": "in place of Co, 1.4 Å from the plane (the roomiest site)", "such_places_per_nm2": 1.17, "r²SCAN": {"site_without_the_guest": {"neighbours": "7 Si at a mean 2.39 Å and 3 Ta at a mean 3.03 Å", "Voronoi_volume_A3": 12.5}, "guest_off_that_site_A": 0.57, "guest_to_neighbours_A": {"Si": [2.46, 2.46, 2.5, 2.57, 2.7, 2.81, 2.84], "Ta": [2.73, 2.92, 3.09], "Co": [3.26, 3.26, 3.97, 4.02, 4.02]}, "guest_Voronoi_volume_A3": 15.2, "largest_move_of_the_host_A": 0.62, "guest_Bader_charge_e": 1.23, "guest_Hirshfeld_moment_muB": 0.0, "segregation_energy_eV": -0.55}}, {"form": "in place of Co, 1.1 Å from the plane", "such_places_per_nm2": 1.17, "r²SCAN": {"site_without_the_guest": {"neighbours": "7 Si at a mean 2.27 Å", "Voronoi_volume_A3": 11.2}, "guest_off_that_site_A": 1.18, "guest_to_neighbours_A": {"Si": [2.52, 2.54, 2.57, 2.6, 2.66, 2.88, 3.06], "Ta": [2.82, 2.82, 3.12], "Co": [3.29, 3.29, 3.69, 3.72]}, "guest_Voronoi_volume_A3": 16.1, "largest_move_of_the_host_A": 1.54, "guest_Bader_charge_e": 1.25, "guest_Hirshfeld_moment_muB": 0.0, "segregation_energy_eV": -0.48}}, {"form": "in place of Co, 1.4 Å from the plane", "such_places_per_nm2": 1.17, "r²SCAN": {"site_without_the_guest": {"neighbours": "7 Si at a mean 2.34 Å and 3 Ta at a mean 3.02 Å", "Voronoi_volume_A3": 11.8}, "guest_off_that_site_A": 0.54, "guest_to_neighbours_A": {"Si": [2.46, 2.52, 2.53, 2.57, 2.6, 2.8, 2.83], "Ta": [2.78, 2.89, 3.35, 3.44], "Co": [3.24, 3.41, 3.44]}, "guest_Voronoi_volume_A3": 15.4, "largest_move_of_the_host_A": 0.69, "guest_Bader_charge_e": 1.21, "guest_Hirshfeld_moment_muB": 0.0, "segregation_energy_eV": -0.21}}, {"form": "off its site, 3.0 Å from the plane, with one Co site (the tightest) left empty 2.7 Å away", "such_places_per_nm2": 1.17, "r²SCAN": {"site_without_the_guest": {"neighbours": "7 Si at a mean 2.23 Å and 1 Ta at a mean 2.94 Å", "Voronoi_volume_A3": 10.5}, "guest_off_that_site_A": 2.7, "guest_to_neighbours_A": {"Si": [2.36, 2.41, 2.46, 2.46, 2.47, 2.51, 2.53, 2.58], "Co": [2.64, 2.66, 2.75, 2.75, 2.77]}, "guest_Voronoi_volume_A3": 11.5, "largest_move_of_the_host_A": 1.11, "guest_Bader_charge_e": 1.22, "guest_Hirshfeld_moment_muB": 0.0, "segregation_energy_eV": -0.03}}, {"form": "in place of Co, 1.2 Å from the plane", "such_places_per_nm2": 1.17, "r²SCAN": {"site_without_the_guest": {"neighbours": "7 Si at a mean 2.32 Å and 3 Ta at a mean 3.08 Å", "Voronoi_volume_A3": 11.5}, "guest_off_that_site_A": 0.78, "guest_to_neighbours_A": {"Si": [2.47, 2.54, 2.58, 2.61, 2.64, 2.65, 2.86], "Ta": [2.8, 2.87, 3.34, 3.45], "Co": [3.24, 3.29, 3.58, 3.99, 4.03]}, "guest_Voronoi_volume_A3": 15.5, "largest_move_of_the_host_A": 1.08, "guest_Bader_charge_e": 1.21, "guest_Hirshfeld_moment_muB": 0.0, "segregation_energy_eV": 0.09}}], "lowest_form": {"segregation_energy_eV": {"r²SCAN": -0.71, "PBEsol": -0.62, "RPBE": -0.78}, "agreement": "The methods agree on the sign. In r²SCAN, PBEsol and RPBE the interface binds the guest. They span 0.16 eV, or 21% of the largest."}, "cohesion": {"method": "The cell is parted between its two materials by 13 Å of vacuum, with a dipole correction, and relaxed. The change in the work of separation is the guest's energy on the faces less that in its lowest form at the interface (Rice and Wang's measure), so a positive one strengthens it and a negative one embrittles it. This is ideal brittle parting, with no plasticity, and it matters only as far as the guest gathers there. r²SCAN relaxed 4 of the potential's forms on the faces. The two materials stay joined at the cell's second interface.", "lab_check": "This sort missed its lab check, of the sign of a guest's effect on adhesion. With the guest in the lowest form that counted on either face, r²SCAN (in some cases r²SCAN+rVV10) had the right sign in 12 of 13 cases where it lowers a measured adhesion, and in 6 of 11 where it raises one (3 of 11 before we found values on oxides' faces unsound, and stopped counting them). With the guest kept on the wire's face those were 9 of 13 and 9 of 11. Most of the measurements are loose, and a bare face can be far more reactive than a real one.", "with_the_guest_on_the_face_of_the_wire": {"form": "in place of Co, in the outermost plane of the face of CoSi2", "r²SCAN": {"site_without_the_guest": {"neighbours": "7 Si at a mean 2.28 Å"}, "guest_off_that_site_A": 0.8, "guest_to_neighbours_A": {"Si": [2.52, 2.55, 2.56, 2.57, 2.58, 2.85, 2.85], "Co": [3.29, 3.31, 3.72, 3.9]}, "largest_move_of_the_host_A": 0.98, "guest_Bader_charge_e": 1.25, "guest_Hirshfeld_moment_muB": 0.0, "change_in_work_function_eV": -0.46, "segregation_energy_eV": -0.35}, "PBEsol": {"guest_Hirshfeld_moment_muB": 0.0}, "RPBE": {"guest_Hirshfeld_moment_muB": 0.0}, "change_in_work_of_separation_eV_per_guest": {"r²SCAN": 0.36, "RPBE": 0.58}, "at_this_coverage": {"r²SCAN": {"J_m2": 0.07, "percent_of_the_clean_work": 1.7}}}, "with_the_guest_on_the_face_of_the_other_material": {"form": "2.1 Å beyond the outermost plane of the face of TaN, with one Co site left empty on the other face", "r²SCAN": {"site_without_the_guest": {"neighbours": "7 Si at a mean 2.28 Å"}, "guest_to_neighbours_A": {"Ta": [2.72, 2.72, 2.72]}, "largest_move_of_the_host_A": 0.14, "guest_Hirshfeld_moment_muB": 1.76, "change_in_work_function_eV": -1.23, "segregation_energy_eV": 0.25}, "PBEsol": {"guest_Hirshfeld_moment_muB": 1.6}, "RPBE": {"guest_Hirshfeld_moment_muB": 1.64}, "change_in_work_of_separation_eV_per_guest": {"r²SCAN": 0.96, "PBEsol": 1.59, "RPBE": 1.35}, "at_this_coverage": {"r²SCAN": {"J_m2": 0.18, "percent_of_the_clean_work": 4.6}}, "agreement": "The methods agree on the sign. In r²SCAN, PBEsol and RPBE it raises the work of this parting, which isn't the easiest. They span 0.63 eV, or 40% of the largest."}, "notes_on_the_results": {"doubts": ["The clean CoSi2 parts more easily within itself, so this isn't where the joint would break, and its own atoms may also gain by staying on the other face."]}}, "structure": {"about": "The lowest form at the interface, relaxed in r²SCAN, in Å, from the guest outwards. The interface is normal to z.", "cell": [[9.396, 3.255, 0.0], [-7.517, 6.51, 0.0], [-0.164, 0.915, 26.537]], "atoms": "Ti 0.00 0.00 0.00; Si -1.96 0.62 -1.48; Si 1.98 0.55 -1.50; Si 0.10 2.52 0.42; Si -1.77 -1.84 0.12; Si 1.91 -1.82 0.17; Ta -0.10 1.35 2.46; Ta 0.83 -1.32 2.37; Si 0.02 -0.48 -2.82; Si -0.05 -2.66 -1.34; Ta -1.96 -0.72 2.33; Co -1.94 2.66 -0.44; Co 1.95 2.66 -0.65; Ta 2.69 0.85 2.21; Co -3.59 -0.57 -0.30; Co 3.69 -0.48 -0.30; N 1.18 0.30 3.81; Si 0.00 3.83 -1.48; Co -1.87 0.55 -3.67; Ta -2.84 1.97 2.32; Co 1.93 0.53 -3.70; Si 3.85 1.73 0.07; N -0.73 -1.86 3.76; N -1.66 0.86 3.84; Ta -1.04 -3.49 2.22; Co 1.82 -3.80 -0.80; Si -4.02 1.65 0.14; Si -1.87 2.73 -2.87; Co -1.98 -3.94 -0.37; Si 1.91 2.71 -2.95; Co -0.03 -2.66 -3.58; Ta 1.80 3.54 2.28; Ta 3.69 -1.82 2.22; Si -3.73 -0.55 -2.83; Si 0.03 1.62 -4.43; Si 3.78 -0.54 -2.83; Ta -1.00 4.11 2.26; Si 3.72 -2.72 -1.38; N 0.24 3.05 3.79; N 2.13 -2.39 3.72; Si -1.89 -1.61 -4.41; Si 1.89 -1.63 -4.42; Si -1.87 -3.80 -2.84; Si 1.89 -3.80 -3.01; Ta -4.76 -0.19 2.24; Co 0.01 3.80 -3.66; N -3.55 -1.30 3.69; N 3.99 -0.21 3.65; N 3.06 2.48 3.72; Ta -0.08 1.41 5.24; Ta 0.86 -1.31 5.20; Ta -1.98 -0.77 5.19; Si 5.47 -1.67 0.04; N -2.58 3.60 3.74; Si -5.60 0.52 -1.42; Si 5.64 0.54 -1.30; Co 3.79 -2.68 -3.63; Ta 2.74 0.87 5.17; Ta 5.56 0.35 2.04; N -4.46 1.43 3.70; Si -3.73 1.65 -4.43; Si 3.80 1.61 -4.43; Si -1.84 0.54 -5.96; Ta -2.91 1.96 5.19; Si 1.92 0.53 -5.97; Ta -1.03 -3.48 5.16; Si 0.03 -2.71 -5.92; Ta 1.80 3.58 5.19; Ta 3.68 -1.84 5.16; Ta -5.71 2.51 2.16; Co -5.58 0.52 -3.66; Co 5.65 0.54 -3.56; Ta -1.02 4.13 5.18; N 1.18 0.32 6.64; N -1.66 0.87 6.64; Co 0.04 1.62 -6.71; N -0.72 -1.86 6.62; Ta -4.79 -0.22 5.16; Si 0.03 3.78 -5.95; Co -1.85 -1.64 -6.69; Co 1.91 -1.65 -6.70; N 0.24 3.05 6.65; N 2.12 -2.40 6.62; Si 5.67 -1.61 -4.42; Si 0.03 -0.56 -7.47; Si 3.79 -2.71 -5.94; Ta 5.55 0.33 5.12; N -3.54 -1.30 6.60; Si -7.44 1.66 0.10; N 3.04 2.50 6.63; N 3.99 -0.21 6.61; N 6.80 -0.74 3.67; Co -3.73 1.63 -6.70; Co 3.80 1.62 -6.71; N -2.59 3.59 6.63; Ta -5.72 2.49 5.15; N -4.48 1.41 6.62; Si -1.84 2.71 -7.44; Si 1.92 2.71 -7.46; Si -5.60 0.54 -5.96; Si 5.67 0.54 -5.91; Ta 0.86 -1.31 8.07; Ta -0.08 1.41 8.09; Ta -1.97 -0.76 8.06; Si -3.71 -0.55 -7.47; Si 3.79 -0.55 -7.44; N -7.28 1.94 3.69; Si -1.84 -3.80 -7.47; Ta 2.73 0.87 8.09; Si 1.91 -3.81 -7.45; Ta -2.91 1.96 8.07; Si -7.49 1.64 -4.40; Ta -1.03 -3.48 8.07; Co 5.68 -1.62 -6.69; Ta 3.67 -1.84 8.08; Ta 1.79 3.58 8.13; Si 0.08 1.59 -8.99; Ta -1.03 4.13 8.09; Si -1.83 -1.65 -8.98; Si 1.92 -1.65 -8.98; Ta -4.79 -0.21 8.07; N 6.80 -0.75 6.60; N 1.18 0.31 9.50; N -1.64 0.87 9.48; N -0.73 -1.86 9.47; Ta 5.54 0.33 8.04; Co 0.05 -0.57 -9.78; Si -3.70 1.60 -8.98; Si 3.82 1.64 -8.98; N 2.11 -2.40 9.52; N 0.23 3.04 9.57; N -7.29 1.95 6.63; Co -7.49 1.63 -6.68; N -3.55 -1.28 9.47; Ta -5.73 2.50 8.08; Co -1.79 2.67 -9.74; N 3.97 -0.21 9.51; Co 1.94 2.69 -9.77; N 3.04 2.51 9.56; Co -3.69 -0.56 -9.78; Co 3.81 -0.52 -9.74; N -2.59 3.60 9.52; N -4.47 1.44 9.50; Co 1.90 -3.84 -9.74; Co -1.83 -3.81 -9.78; Si -1.81 0.52 -10.54; Si 1.93 0.52 -10.53; Si 5.70 -1.64 -8.97; Si 0.05 -2.75 -10.55; Ta 0.81 -1.37 10.92; Ta -0.08 1.38 10.98; Ta -1.97 -0.76 10.98; Si 0.07 3.78 -10.53; Si 3.81 -2.73 -10.32; Ta 2.68 0.87 11.01; Ta -2.83 1.97 10.92; Si -3.71 -2.73 -10.54; Ta -1.07 -3.45 10.97; N 6.77 -0.76 9.49; Si -7.49 1.60 -8.97; Ta 3.67 -1.84 11.06; Ta -1.01 4.18 11.01; Ta 1.79 3.59 11.22; Si -5.58 0.51 -10.53; Ta -4.76 -0.19 10.97; Si 0.11 -0.58 -12.00; N -7.30 1.96 9.56; Ta 5.50 0.40 10.91; Si -1.78 2.68 -11.97; Si 1.95 2.68 -12.01; Si -3.70 -0.54 -12.01; Si 3.82 -0.55 -11.98; Ta -5.70 2.46 11.00; Si 1.93 -3.85 -11.98; Si -1.84 -3.86 -12.01; Co 1.86 0.52 -12.94; Co -1.80 0.51 -13.00; Si 1.94 -0.79 13.10; Co 0.05 -2.75 -13.02; Si -1.81 -1.66 -13.10; Co 3.83 -2.75 -12.51; Si -0.13 2.64 13.13; Co 0.12 3.84 -12.94; Si 0.03 -4.04 13.13; Co -3.69 -2.74 -13.01; Si 3.57 2.42 13.13; Si -3.90 2.67 13.10; Co -5.53 0.43 -12.95; Si 5.43 -0.87 13.10"}, "run_times": ["relaxations with the learned potential PET-MAD, which propose the guest's sites, 3 runs (96 to 189 atoms): 139 to 877 s each on 16 vCPUs (AMD EPYC).", "r²SCAN relaxation, 16 runs (96 to 189 atoms): 70 to 2,152 s each on 8 vCPUs (AMD EPYC, Intel Xeon).", "r²SCAN single point, with a search for lower electronic states, in the DFT code, 4 runs (96 atoms): 340 to 1,983 s each on 8 vCPUs (AMD EPYC, Intel Xeon).", "PBEsol stresses of the perfect crystal, for its lattice, in the DFT code (3 atoms): 6 s on 16 vCPUs (AMD EPYC).", "PBEsol single point, with a search for lower electronic states, in the DFT code, 2 runs (96 atoms): 275 to 296 s each on 8 vCPUs (AMD EPYC, Intel Xeon).", "RPBE stresses of the perfect crystal, for its lattice, in the DFT code (3 atoms): 6 s on 16 vCPUs (AMD EPYC).", "RPBE single point, with a search for lower electronic states, in the DFT code, 2 runs (96 atoms): 212 to 225 s each on 8 vCPUs (AMD EPYC).", "r²SCAN single point, with a search for lower electronic states, in the DFT code, 2 runs (189 atoms): 69 to 684 s each on one H200.", "r²SCAN single point, with a search for lower electronic states, in the DFT code, 12 runs (189 to 324 atoms): 70 to 568 s each on one H100.", "PBEsol single point, with a search for lower electronic states, in the DFT code, 3 runs (189 atoms): 35 to 49 s each on one H100.", "PBEsol single point, with a search for lower electronic states, in the DFT code, 2 runs (189 atoms): 41 to 43 s each on one H200.", "RPBE single point, with a search for lower electronic states, in the DFT code, 3 runs (189 atoms): 32 to 64 s each on one H100.", "RPBE single point, with a search for lower electronic states, in the DFT code, 2 runs (189 atoms): 30 to 46 s each on one H200.", "r²SCAN relaxation (189 atoms): 21 s on one H200.", "r²SCAN relaxation, 9 runs (189 to 324 atoms): 19 to 42 s each on one H100."]}